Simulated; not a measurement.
{"formula": "Zr3Al5", "space_group": "I4/mmm", "property": "Bader charges", "method": {"name": "r²SCAN, with Bader's analysis of the density", "program": "our DFT code", "known_error": "In our tests on over 100 crystals, our DFT code's and VASP's mean charges of an element differed by 0.01 e in the median, and by about 0.3 e at most, in perchlorates, where our DFT code's match a calculation with all the electrons."}, "notes": ["Sites are numbered by element in the order of the structure's list, and are given only where an element's atoms differ by 0.05 e or more.", "A Bader charge is not an oxidation state: in a salt it's usually smaller, and in an alloy it also counts how the atoms share the space.", "Our own script averages the atoms' charges, and gives any maximum of the density on a bond between two like atoms of a non-metal or metalloid to those atoms.", "Electrons between the atoms, as in an electride, count as an atom's unless the density has a maximum there."], "caution": "The crystal's structure or ground state is in some doubt; see the notes after the results.", "values": {"mean_charges_e": {"Zr": 0.76, "Al": -0.46}, "charges_of_unlike_sites_e": {"Zr1": 0.88, "Zr2": 0.71, "Al1": -0.35, "Al2": -0.48}, "mean_basin_volumes_Å3": {"Zr": 17.1, "Al": 18.9}}, "structure": {"cell": {"a": 4.132, "c": 17.085}, "sites": [["Zr", "2a", 0, 0, 0], ["Zr", "4e", 0, 0, 0.2412], ["Al", "2b", 0, 0, 0.5], ["Al", "8g", 0, 0.5, 0.1233]], "relaxed_in": "r²SCAN", "starting_structure": "a calculated one from the Alexandria database"}, "ground_state": {"method": "r²SCAN", "program": "our DFT code", "energy_above_hull_meV_per_atom": 89, "magnetic_order": "none"}, "notes_on_the_results": {"notes": ["The remaining notes are on the crystal's structure and ground state.", "Another structure of this formula, one built by analogy with a form of Zr₃Ga₅, in space group Cmcm, lies 58 meV per atom below the crystal."]}, "run_times": {"this_property": ["Our DFT code, r²SCAN single point with Bader charges (8 atoms, 576 k-points): 29 s on 4 vCPUs (Intel Xeon)."]}}